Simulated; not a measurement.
{"formula": "Er6Zn23Ge", "space_group": "Fm-3m", "property": "relaxed structure and formation energy", "method": {"name": "r²SCAN", "program": "our DFT code", "known_error": "On compounds of trivalent lanthanides with 4f in the core in our tests, it missed measured volumes by 1.5% and five formation enthalpies by 0.1 eV per atom on average. Its competing phases and elements may have used any of our builds. Put on one zero, their energies agreed within 0.13 meV per atom in nine of ten, but about one magnetic run in fifty ended in another state."}, "notes": ["A learned potential took the relaxation's first steps, and DFT finished it. No distortion of lower symmetry was looked for, except any that an order of spins or orbitals brings, so the crystal may be unstable against one.", "The hull is built from a list of measured and predicted phases of these elements, in the same method. Most of those were relaxed by a learned potential and then loosely by DFT, which in a few left the potential's cell as it was.", "The states at the Fermi level are averaged over about 0.1 eV.", "A label such as Zn1 counts that element's sites, in the structure's order.", "The formation energy is relative to hcp Er (taken without spin, though weak 5d moments would lower that metal by about 20 meV per atom in r²SCAN with 4f frozen), hcp Zn and diamond Ge.", "Our list of phases has no other structure of this formula, so none was compared.", "Er is calculated as trivalent, with its 4f electrons held in the core, so their moment and levels are left out. Its PAW file is pslibrary's, regenerated with an added f projector that was set by agreement with VASP.", "Holding 4f in the core leaves false steps in formation energy from one lanthanide to the next. The energy above the hull mostly cancels these steps. A frozen 4f shell overstates the lanthanides' contraction."], "values": {"formation_energy_eV_per_atom": -0.39, "energy_above_hull_meV_per_atom": 3, "band_gap_eV": 0.0, "states_at_fermi_level_per_eV_per_atom": 0.35, "unenhanced_sommerfeld_coefficient_mJ_per_K2_per_mol_of_atoms": 0.82, "density_g_per_cm3": 8.55, "volume_Å3_per_atom": 16.7, "magnetic_order_without_4f_moments": "none", "dimensions_of_bonding": 3, "is_polar": false, "nearest_neighbours_Å": {"Zn–Zn": 2.57, "Er–Ge": 2.74}, "neighbours": {"Er": "1 Ge at 2.74 Å and 12 Zn (4 at 2.99, 4 at 3.09 and 4 at 3.18 Å)", "Zn1": "8 Zn at 2.75 Å [cube]", "Zn2": "8 Zn (4 at 2.57 and 4 at 2.72 Å) and 4 Er at 3.18 Å [icosahedron]", "Zn3": "10 Zn (7 at 2.69 to 2.75 and 3 at 3.18 Å) and 3 Er at 2.99 Å", "Zn4": "9 Zn (3 at 2.57, 3 at 2.69 and 3 at 2.86 Å) and 3 Er at 3.09 Å [icosahedron]", "Ge": "6 Er at 2.74 Å [octahedron]"}, "shortest_distances_of_other_pairs_Å": {"Zn–Ge": 3.71, "Er–Er": 3.88}, "lowest_mixture_of_other_formulas": [{"formula": "Er3Zn11", "space_group": "Immm", "share_of_atoms": 0.515, "formation_energy_eV_per_atom": -0.377, "structure_is_by_analogy": true}, {"formula": "Er2Zn5Ge", "space_group": "Cmcm", "share_of_atoms": 0.267, "formation_energy_eV_per_atom": -0.522, "structure_is_from": "Alexandria"}, {"formula": "Er2Zn17", "space_group": "R-3m", "share_of_atoms": 0.218, "formation_energy_eV_per_atom": -0.272, "structure_is_from": "the Materials Project"}], "energy_above_that_mixture_meV_per_atom": 3}, "structure": {"cell": {"a": 12.607}, "sites": [["Er", "24e", 0.2826, 0, 0], ["Zn", "4a", 0, 0, 0], ["Zn", "24d", 0, 0.25, 0.25], ["Zn", "32f", 0.1262, 0.1262, 0.1262], ["Zn", "32f", 0.3301, 0.3301, 0.3301], ["Ge", "4b", 0.5, 0.5, 0.5]], "relaxed_in": "r²SCAN", "before_relaxation": {"source": "a calculated one from the Materials Project", "space_group": "Fm-3m", "cell": {"a": 12.758}, "sites": [["Er", "24e", 0.2845, 0, 0], ["Zn", "4a", 0, 0, 0], ["Zn", "24d", 0, 0.25, 0.25], ["Zn", "32f", 0.1256, 0.1256, 0.1256], ["Zn", "32f", 0.3315, 0.3315, 0.3315], ["Ge", "4b", 0.5, 0.5, 0.5]]}}, "notes_on_the_results": {"notes": ["The relaxed crystal is itself among the listed phases, one from the Materials Project, and the Materials Project or the COD lists a sample in its space group.", "No lower state came from starting with parallel spins."]}, "run_times": {"relaxation_and_ground_state": ["The learned potential PET-OMat, first guess at the structure, which DFT may not use (30 atoms): 8 s on 4 vCPUs (AMD EPYC).", "Our DFT code, r²SCAN single point, 2 runs (30 atoms): 16 s (4×4×4 k-mesh, light settings) and 18 s (3×3×3 k-mesh, spin-polarised) on 4 vCPUs (AMD EPYC).", "Our DFT code, r²SCAN single point, 3 runs (30 atoms): from 10 s (4×4×4 k-mesh, spin-polarised, light settings) to 14 s (6×6×6 k-mesh) on 16 vCPUs (AMD EPYC), summing to 35 s.", "Our DFT code, r²SCAN relaxation (30 atoms, 5×5×5 k-mesh, 5 steps): 17 s on 16 vCPUs (AMD EPYC).", "Our DFT code, r²SCAN single point with band energies (30 atoms, 5×5×5 k-mesh, bands at 32 k-points): 18 s on 16 vCPUs (AMD EPYC).", "Together these used 21 vCPU-minutes."]}}